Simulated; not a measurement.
{"formula": "Rb3CdSn4", "space_group": "Pmmn", "property": "orbital make-up of the electronic states", "method": {"name": "r²SCAN, with Löwdin's projections of the states", "program": "our DFT code", "known_error": "In our tests on 61 crystals, our DFT code and VASP agreed within 0.05 eV on a centre and 1 point on a share nine times in ten, but another choice of orbitals often changes a share by 10 to 60% of itself, and typically moves a centre by 0.1 eV, or by 0.3 for an early metal's d and 0.7 for a metal's p."}, "notes": ["Our DFT code projects the states on free atoms' orbitals, made orthogonal by Löwdin's method, and our own script averages over energy, so counts and shares are approximate.", "A shell's centre is the mean energy of the middle 80% of its filled states, over all its element's atoms, and its marks are the means around their 10% and 90% points. Its count includes its share of the bonds, so a formally empty shell has one too.", "In our tests against measurement (in arXiv:1505.05245 and arXiv:2007.11150), r²SCAN put the d states of Zn and Cd 1.6 to 3.2 eV too high.", "Energies are from the Fermi level, and states are counted down to −17 eV. A shell may have gaps between its marks, so its centre is a mean and needn't be a level. Weight in a distant band can pull a mark far out, and the centre too.", "Densities of states are of both spins, and are converged to about 5%, except beside narrow peaks and in dips. Those at the Fermi level are averaged over about 0.1 eV, so beside a steep edge they take in its tail.", "The empty d shell of Rb isn't projected on, though those of Ca, Sr and Ba are. So the other atoms' figures take in part of that weight, and can read up to about a fifth higher than they would beside one of those three.", "The rest of the states lies in shells that aren't named, such as most elements' outer s, or in no orbital, as between the atoms. Most metals' empty p shells aren't projected on, so their neighbours' counts and shares take in part of that weight.", "These states are calculated without spin–orbit coupling, which would split Rb 4p and Sn 5p."], "values": {"filled_shells": {"Rb 4p": {"electrons_per_atom": 6.0, "centre_eV": -13.25, "lower_mark_eV": -13.4, "upper_mark_eV": -13.2}, "Cd 4d": {"electrons_per_atom": 10.0, "centre_eV": -9.66, "lower_mark_eV": -9.8, "upper_mark_eV": -9.4}, "Sn 5s": {"electrons_per_atom": 1.7, "centre_eV": -7.26, "lower_mark_eV": -10.3, "upper_mark_eV": -3.6}, "Sn 5p": {"electrons_per_atom": 3.0, "centre_eV": -2.58, "lower_mark_eV": -6.8, "upper_mark_eV": -1.2}}, "states_at_the_fermi_level_per_eV_per_atom": 0.3, "mean_states_per_eV_per_atom_in_ranges_from_the_fermi_level": {"−1.5 to 0 eV": 0.16, "−0.3 to 0 eV": 0.21, "0 to 0.3 eV": 0.44, "0 to 1.5 eV": 0.57}, "shares_at_the_fermi_level_percent": {"Sn 5p": 68, "Sn 5s": 5, "the rest": 27}, "states_at_the_fermi_level_per_eV_per_atom_of_its_element": {"Cd 4d": 0.004, "Sn 5s": 0.029, "Sn 5p": 0.41}}, "structure": {"origin_choice": 2, "cell": {"a": 7.25, "b": 13.621, "c": 6.59}, "sites": [["Rb", "2a", 0.25, 0.25, 0.0564], ["Rb", "4e", 0.25, 0.0086, 0.6783], ["Cd", "2b", 0.25, 0.75, 0.7985], ["Sn", "4e", 0.25, 0.6373, 0.1837], ["Sn", "4f", 0.5006, 0.25, 0.5487]], "relaxed_in": "r²SCAN", "starting_structure": "a guess, made by putting other elements into another crystal's structure, and relaxing or resizing it with learned potentials"}, "ground_state": {"method": "r²SCAN", "program": "our DFT code", "energy_above_hull_meV_per_atom": 19, "magnetic_order": "none"}, "notes_on_the_results": {"notes": ["Within 1.5 eV of the Fermi level the density of states, per eV and atom and averaged over about 0.1 eV, is highest (0.72) at +1.20 eV. Within 1.5 eV of the Fermi level it is lowest (0.012) at −0.90 eV."]}, "run_times": {"this_property": ["Our DFT code, r²SCAN single point with density of states (16 atoms, 90 k-points, 450-point k-mesh for the density of states): 95 s on 16 vCPUs (Intel Xeon)."]}}